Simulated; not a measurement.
{"formula": "Mg3CdTe4", "space_group": "P-4m2", "property": "self-trapping of a carrier as a small polaron", "of": {"carrier": "hole"}, "method": {"name": "r²SCAN+rVV10 supercell at one k-point, searched from several distortions in PBEsol, with the carrier's self-interaction avoided by taking its energy from an orbital of the distorted, neutral cell and its forces from a run with a twentieth of it, and corrected for the cell's size", "program": "VASP 6.6.1, with our DFT code for the permittivities, and pydefect 0.10.1 for the correction", "known_error": "In 34 cases in oxides and halides, of which only three were free holes, it agreed with measurement on whether a carrier traps itself."}, "notes": ["A starting distortion around a single atom was calculated for Te, and for no other element.", "Only a few of the crystal's bonds and sites were distorted, so a trap elsewhere isn't ruled out.", "The values leave out spin–orbit coupling.", "The remaining notes are on the crystal's structure and ground state.", "The gap in r²SCAN+rVV10 is typically 20 to 30% too narrow, by our tests.", "With spin–orbit coupling a gap in r²SCAN+rVV10 is usually too narrow, so it needn't be nearer the real one than the gap without."], "caution": "Some of these results are doubtful; see the notes after them.", "values": {"trapping_energy_eV": 0.0}, "structure": {"cell": {"a": 4.571, "c": 12.894}, "sites": [["Mg", "1a", 0, 0, 0], ["Mg", "2f", 0.5, 0.5, 0.2484], ["Cd", "1d", 0, 0, 0.5], ["Te", "2g", 0, 0.5, 0.1243], ["Te", "2g", 0, 0.5, 0.6285]], "relaxed_in": "r²SCAN+rVV10", "starting_structure": "a calculated one, made by putting other elements into a structure from the Materials Project or the Crystallography Open Database and relaxing it with the learned potential PET-OMat"}, "ground_state": {"method": "r²SCAN+rVV10", "program": "our DFT code", "energy_above_hull_meV_per_atom": 2, "magnetic_order": "none"}, "notes_on_the_results": {"notes": ["The supercell has 48 atoms, and its images lie 10.2 Å apart. In that cell, at one mean-value k-point, away from Γ, VASP relaxed four starting distortions with PBEsol, and then with r²SCAN+rVV10 the lowest that stayed localised and the likeliest that didn't. In r²SCAN+rVV10, at that k-point, the undistorted cell's highest filled orbital is 89% on Te and 9% on Cd, counting only what lies within spheres about the atoms.", "No self-trapped hole was found. Held on a pair of Te that were 4.57 Å apart, it costs 0.07 eV more than a free hole at the valence-band top, and is on the verge of spreading out. So the trapping energy is given as 0, though that cost is within this method's error. A large polaron, wider than the cell, isn't ruled out."]}, "run_times": {"this_property": ["Our DFT code, r²SCAN single point, 2 runs (8 atoms): 7 s (32 k-points) and 13 s (128 k-points) on 4 vCPUs (Intel Xeon).", "Our DFT code, r²SCAN single point with band energies, 2 runs (8 atoms, 32 k-points): 9 s (bands at 3 k-points) and 14 s (bands at 42 k-points) on 4 vCPUs (Intel Xeon Platinum 8488C).", "Our DFT code, r²SCAN DFPT Γ-point phonons, permittivity and Born charges with their ground state (8 atoms, 72 k-points, further k-points of its own for the field's response): 49 s on 16 vCPUs (AMD EPYC).", "pydefect, finite-size charge corrections, 5 runs: 2 to 4 s each on 4 vCPUs (AMD EPYC), summing to 15 s."]}}